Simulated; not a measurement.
{"formula": "Rb2AcNpO6", "space_group": "Fm-3m", "property": "Bader charges", "method": {"name": "r²SCAN, with Bader's analysis of the density", "program": "our DFT code", "known_error": "In our tests on over 100 crystals, our DFT code's and VASP's mean charges of an element differed by 0.01 e in the median, and by about 0.3 e at most, in perchlorates, where our DFT code's match a calculation with all the electrons."}, "notes": ["A Bader charge is not an oxidation state: in a salt it's usually smaller, and in an alloy it also counts how the atoms share the space.", "Our own script averages the atoms' charges, and gives any maximum of the density on a bond between two like atoms of a non-metal or metalloid to those atoms.", "The values leave out spin–orbit coupling.", "The remaining notes are on the crystal's structure and ground state.", "Where empty 5f levels set the gap, that in r²SCAN can be far narrower than a hybrid functional's, and we haven't tested it against measurement.", "With spin–orbit coupling a gap in r²SCAN is usually too narrow, so it needn't be nearer the real one than the gap without."], "structure": {"cell": {"a": 8.987}, "sites": [["Rb", "8c", 0.25, 0.25, 0.25], ["Ac", "4a", 0, 0, 0], ["Np", "4b", 0.5, 0.5, 0.5], ["O", "24e", 0.2752, 0, 0]], "relaxed_in": "r²SCAN", "starting_structure": "a calculated one from the Alexandria database"}, "values": {"mean_charges_e": {"Rb": 0.86, "Ac": 2.31, "Np": 2.93, "O": -1.16}, "mean_basin_volumes_Å3": {"Rb": 24.6, "Ac": 21.8, "Np": 13.1, "O": 16.2}}, "ground_state": {"method": "r²SCAN", "program": "our DFT code", "energy_above_hull_meV_per_atom": 14, "magnetic_order": "none"}, "run_times": {"this_property": ["Our DFT code, r²SCAN single point with Bader charges (10 atoms, 6×6×6 k-mesh): 11 s on 4 vCPUs (AMD EPYC)."]}}